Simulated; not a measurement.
{"formula": "Lu2O3", "space_group": "Ia-3", "property": "point defect", "of": {"defect": "N on O's site"}, "method": {"name": "r²SCAN supercell at one k-point, searched from several starting structures in PBEsol, corrected for its size, and set against HSE06's band edges", "program": "VASP 6.6.1, with our DFT code for the band edges and the permittivity, and pydefect 0.10.1 for the correction", "known_error": "Twenty-four acceptors' levels were 0.26 eV from measured ones on average, and mostly too deep; formation energies were 0.5 eV off for Schottky and Frenkel pairs, nearly all in halides, and a like calculation of neutral oxygen vacancies was 0.8 eV off."}, "notes": ["Each charge's spin was chosen at a k-point that splits degenerate levels, and in PBEsol unless another came close there, so a higher one may be the true one. Only the nearest neighbours are listed, so longer bonds may be left out.", "The remaining notes are on the crystal's structure and ground state.", "The gap in r²SCAN is typically 20 to 30% too narrow, by our tests."], "caution": "Some of these results are doubtful; see the notes after them.", "values": {"stable_charges": null, "transition_levels": null, "formation_energy_with_fermi_level_at_valence_band_top_eV": null, "formation_energy_with_fermi_level_in_mid_gap_eV": null}, "structure": {"cell": {"a": 10.359}, "sites": [["Lu", "8a", 0, 0, 0], ["Lu", "24d", 0.2831, 0, 0.25], ["O", "48e", 0.0975, 0.1417, 0.6299]], "relaxed_in": "r²SCAN", "starting_structure": "a calculated one from the Materials Project"}, "ground_state": {"method": "r²SCAN", "program": "our DFT code", "energy_above_hull_meV_per_atom": 0, "magnetic_order": "none"}, "notes_on_the_results": {"notes": ["Charges from +3 to −1 were calculated, in a supercell of 80 atoms whose images lie 10.4 Å apart. There, at one mean-value k-point, away from Γ, VASP relaxed 42 defect structures with PBEsol, and then, with r²SCAN, the best at each charge that the defect held. A relaxation stops, often at its first step in the second functional, once it is predicted to gain under 4 meV more in the first or 8 meV in the second, and that gain is counted. One that runs out of steps may have up to 50 meV left. The size correction (after Kumagai and Oba) uses a static permittivity of 12.6.", "The band edges are HSE06's, by our DFT code, 5.4 eV apart. Aligned by the mean electrostatic potential, HSE06's valence-band top lies 0.98 eV below r²SCAN's, and its conduction-band bottom 0.27 eV above r²SCAN's, whose gap is 4.10 eV with the supercell's settings. Unless it is said below, a deep level stays put while those edges move, so its depth changes by that edge's shift.", "The defect's levels aren't settled, since r²SCAN puts Lu's 4f levels so high that they make much of the valence-band top, and would take a hole that belongs elsewhere.", "What follows is what came out all the same, and none of it is settled. As the Fermi level rises through the gap, the defect's charge goes from +3 to +2, then 0, then −1. (+3/+2) lies 0.92 eV above the valence-band top and 4.43 eV below the conduction-band bottom. (+2/0) lies 1.33 eV above the valence-band top and 4.03 eV below the conduction-band bottom. It takes more than one electron at once, but there the charge +1 lies 0.01 eV higher, so near that a negative U isn't shown. (0/−1) lies 2.30 eV above the valence-band top and 3.06 eV below the conduction-band bottom.", "At a charge of −1, it has 4 Lu at 2.14 to 2.23 Å, where O had 4 Lu at 2.19 to 2.29 Å. At a charge of 0, with one unpaired electron and 69% of the atoms' spin on one N, it has 4 Lu at 2.23 to 2.35 Å, where O had 4 Lu at 2.19 to 2.29 Å. At a charge of +2, with one unpaired electron and 85% of the atoms' spin on one N and one O, it has 1 O at 1.39 Å and 1 Lu at 2.23 Å, where O had 4 Lu at 2.19 to 2.29 Å (of which 3 Lu are now 2.45 to 3.25 Å away), and lies 0.9 Å off the site, and one O atom has moved 0.9 Å towards the defect's site. At a charge of +3, with two unpaired electrons and 81% of the atoms' spin on one N and one O, it has 1 O at 1.29 Å and 1 Lu at 2.36 Å, where O had 4 Lu at 2.19 to 2.29 Å (of which 3 Lu are now 2.56 to 3.40 Å away), and lies 1.0 Å off the site, and one O atom has moved 0.9 Å towards the defect's site.", "Formation energy, not settled: 1.80 eV with the Fermi level in mid-gap (−1.40 eV at the valence-band top and −0.88 eV at the conduction-band bottom), under the conditions of growth that favour the defect most, with chemical potentials, counted from the elements at 0 K, of −1.03 eV for N and −4.36 eV for O, in equilibrium with N₂ gas at 1000 K and 1 bar and solid LuN from the Materials Project. Where the energy is below zero, the defect would form until it had moved the Fermi level.", "At a charge of 0 the defect can capture an electron from the conduction-band bottom, which frees 3.06 eV. Its luminescence isn't settled, since its levels aren't, so these numbers are only for information. The atoms then move, by 2.8 amu^½ Å in mass-weighted distance, and give 1.03 eV to phonons, so the emission peaks at 2.03 eV. Of that relaxation, 0.34 eV is the correction for the cell's size, mostly for the ions' polarisation beyond it. The motion and its forces are only those within the cell. By the forces that set off that motion, the phonons' mean energy is 49 meV, and so the Huang–Rhys factor is 21. That makes the band 0.53 eV wide at half its height in the cold, and 0.61 eV at 300 K. The two states' parabolas cross 1.0 eV up, which is the classical barrier to capture without light. Any error in HSE06's gap passes into these energies.", "The remaining notes are on the crystal's structure and ground state.", "Only estimates put some other structures of this formula higher, so one may still be lower. They rest partly on a stored DFT result in our DFT code's r²SCAN+rVV10, shifted by a fit to the scale of our DFT code's r²SCAN, and partly on a structure that a learned potential relaxed, and DFT didn't."]}, "run_times": {"this_property": ["Our DFT code, r²SCAN single point (40 atoms, 3×3×3 k-mesh): 17 s on 4 vCPUs (AMD EPYC).", "Our DFT code, HSE06 single point with band energies (40 atoms, 3×3×3 k-mesh, bands at 3 k-points): 3.6 min on 32 vCPUs (AMD EPYC).", "Our DFT code, r²SCAN single point with band energies (40 atoms, 32 k-points, bands at 4 k-points): 18 s on 4 vCPUs (AMD EPYC).", "Our DFT code, r²SCAN DFPT Γ-point phonons, permittivity and Born charges with their ground state (40 atoms, 3×3×3 k-mesh, further k-points of its own for the field's response): 3.4 min on 16 vCPUs (AMD EPYC).", "pydefect, finite-size charge corrections, 46 runs: 2 to 3 s each on 4 vCPUs, summing to 1.7 min.", "Its runs, timed or not, include those on the perfect crystal, and any on an element, but not those behind its hull of competing phases."]}}